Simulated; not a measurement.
{"formula": "P4O6", "space_group": "P2_1/m", "property": "effective masses", "method": {"name": "r²SCAN+rVV10 without spin–orbit coupling or phonons, as the bare bands' conductivity masses, averaged over each edge's carriers at 300 K", "program": "The DFT code and BoltzTraP2 26.3.1"}, "notes": ["A carrier's mass is the harmonic mean over directions.", "The distance to the next band is the least at one k-point, among the states within 0.1 eV of the edge.", "Coordinates of k are in the reciprocal axes of the conventional cell.", "The remaining notes are on the crystal's structure and ground state.", "A real form can lie above another if it is made at high pressure or temperature. DFT can also misrank two forms, as r²SCAN puts rutile above anatase, and hcp Co above bcc.", "In a crystal of molecules, the gap in r²SCAN+rVV10 was typically 35 to 45% narrower than by G₀W₀ in our tests."], "caution": "Some of these results are doubtful; see the notes after them.", "values": {"electron_mass_mₑ": 2.0, "electron_masses_by_direction_mₑ": {"at 3° from the normal to the ab plane": 1.4, "along b": 1.7, "at 3° from a": 4.9}, "electron_density_of_states_mass_mₑ": 2.7, "effective_density_of_conduction_states_at_300_K_per_cm3": 1.1e+20, "conduction_bottom_at": "zone-boundary point k = (0, 0, 0.5)", "distance_to_the_next_conduction_band_eV": 0.1, "hole_mass_mₑ": 5.1, "hole_masses_by_direction_mₑ": {"at 2° from the normal to the bc plane": 3.7, "along b": 4.8, "at 2° from c": 8.6}, "hole_density_of_states_mass_mₑ": 9.5, "effective_density_of_valence_states_at_300_K_per_cm3": 7.4e+20, "valence_top_at": "zone-boundary point k = (0.5, 0, 0)", "distance_to_the_next_valence_band_eV": 0.0}, "structure": {"cell": {"a": 6.221, "b": 7.692, "c": 6.603, "beta": 109.76}, "sites": [["P", "2e", 0.1613, 0.25, 0.3684], ["P", "2e", 0.7595, 0.25, 0.5141], ["P", "4f", 0.2568, 0.5586, 0.8789], ["O", "2e", 0.0383, 0.25, 0.5537], ["O", "2e", 0.6697, 0.25, 0.0091], ["O", "4f", 0.0241, 0.0858, 0.2193], ["O", "4f", 0.3179, 0.5856, 0.6568]], "relaxed_in": "r²SCAN+rVV10", "starting_structure": "a measured one from the Crystallography Open Database"}, "ground_state": {"method": "r²SCAN+rVV10", "program": "dft", "energy_above_hull_meV_per_atom": 191, "magnetic_order": "none"}, "notes_on_the_results": {"notes": ["The remaining notes are on the crystal's structure and ground state.", "Its volume ends 10% smaller than in the measured structure from which it began. The calculation leaves out thermal and zero-point expansion.", "Another structure of this formula, one built by analogy in space group P2_1, whose strongest bonds, judged by their lengths, form layers, lies 26 meV per atom below the crystal."], "on_the_method": {"known_error": "We have no test on crystals of molecules or on bands as narrow as its holes', whose masses depend strongly on the functional, and whose real carriers often hop as small polarons."}}, "run_times": {"this_property": ["r²SCAN+rVV10 single point with band energies, 5 runs (20 atoms, 36 k-points): from 5 s (bands at 62 k-points) to 23 s (bands at 320 k-points) on 16 vCPUs (Intel Xeon), summing to 75 s.", "r²SCAN+rVV10 single point with band energies (20 atoms, 36 k-points, bands at 1 k-point): 9 s on 4 vCPUs (Intel Xeon).", "BoltzTraP2, band interpolation and Boltzmann transport (20 atoms, 6 bands, 571 irreducible k-points): 4 s on 4 vCPUs (AMD EPYC).", "Together these used 21 vCPU-minutes."]}}